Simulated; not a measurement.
{"formula": "SrCo(PO4)2", "space_group": "R-3", "property": "orbital make-up of the electronic states", "method": {"name": "r²SCAN+U (U = 2.3 eV on Co), with Löwdin's projections of the states", "program": "our DFT code", "known_error": "In our tests on eleven compounds of Cr to Ni, VASP's U, which acts on other orbitals than our DFT code's, gave the d states 1 to 9 points more of the valence edge, in one made the lowest empty state another band's, and moved the d states' centre up by up to 0.4 eV and the anion's p down by up to 0.6 in the five where those were compared, while another choice of orbitals often changes a share by 10 to 60% of itself."}, "notes": ["Our DFT code projects the states on free atoms' orbitals, made orthogonal by Löwdin's method, and our own script averages over energy, so counts and shares are approximate.", "A shell's centre is the mean energy of the middle 80% of its filled states, over all its element's atoms, and its marks are the means around their 10% and 90% points. Its count includes its share of the bonds, so a formally empty shell has one too.", "What a shell has below the lowest energy that is counted, as in the 2s bands of N, O and F, is left out, so its count can be short.", "Energies are from the valence-band top, and states are counted down to −12 eV. A shell may have gaps between its marks, so its centre is a mean and needn't be a level. Weight in a distant band can pull a mark far out, and the centre too.", "The U lowers the filled states of the shell that it acts on and raises the empty ones, so these figures depend on its size.", "The shares of the highest filled and the lowest empty state are means over any states that are degenerate with them. Those within 0.3 eV can differ, since a flatter band nearby can outweigh that state.", "The rest of the states lies in shells that aren't named, such as most elements' outer s, or in no orbital, as between the atoms. Most metals' empty p shells aren't projected on, so their neighbours' counts and shares take in part of that weight.", "The empty d shell of Sr is projected on for the shares, and not for the counts.", "The d shell of Sr is wide enough to take in part of the neighbours' states, so its weight in the filled states can be too high.", "The remaining notes are on the crystal's structure and ground state.", "In our tests on oxides, the gap in r²SCAN with a U missed measured ones by 0.5 eV on average, and was about as often too wide as too narrow.", "r²SCAN+U can choose the wrong magnetic order, or give one to a crystal that really has none."], "caution": "The crystal's structure or ground state is in some doubt; see the notes after the results.", "structure": {"cell": {"a": 4.648, "c": 21.662}, "sites": [["Sr", "3a", 0, 0, 0], ["Co", "3b", 0, 0, 0.5], ["P", "6c", 0, 0, 0.2385], ["O", "6c", 0, 0, 0.3086], ["O", "18f", 0.0034, 0.3615, 0.8843]], "relaxed_in": "r²SCAN+U (U = 2.3 eV on Co)", "starting_structure": "a calculated one from the Alexandria database"}, "values": {"filled_shells": {"Co 3d": {"electrons_per_atom": 6.9, "centre_eV": -3.71, "lower_mark_eV": -6.4, "upper_mark_eV": -1.2}, "P 3p": {"electrons_per_atom": 1.0, "centre_eV": -4.99, "lower_mark_eV": -6.7, "upper_mark_eV": -2.3}, "O 2p": {"electrons_per_atom": 5.0, "centre_eV": -2.82, "lower_mark_eV": -6.6, "upper_mark_eV": -0.4}}, "shares_within_0.3_eV_of_the_valence_band_top_percent": {"O 2p": 90, "Co 3d": 8, "Sr 4d": 1, "the rest": 2}, "shares_within_0.3_eV_of_the_conduction_band_bottom_percent": {"Co 3d": 73, "O 2p": 24, "P 3p": 1, "Sr 4d": 1, "the rest": 1}, "shares_of_the_highest_filled_state_percent": {"O 2p": 91, "Co 3d": 8, "the rest": 1}, "shares_of_the_lowest_empty_state_percent": {"Co 3d": 77, "O 2p": 20, "P 3p": 1, "the rest": 1}}, "ground_state": {"method": "r²SCAN+U", "program": "our DFT code", "energy_above_hull_meV_per_atom": 117, "magnetic_order": "antiferromagnetic"}, "notes_on_the_results": {"notes": ["The remaining notes are on the crystal's structure and ground state.", "The electrons with a U may settle in several states, and this is the lowest that a search found in this cell."]}, "run_times": {"this_property": ["Our DFT code, r²SCAN+U single point with density of states, 2 runs (24 atoms, 96 k-points, 728-point k-mesh for the density of states, spin-polarised): 2.1 to 2.2 min each on 16 vCPUs (Intel Xeon).", "Of these, the runs added for the analysis of the shells (methods run: r²SCAN+U) used 34 vCPU-minutes.", "Of these, the runs added for the analysis of the band edges (methods run: r²SCAN+U) used 35 vCPU-minutes.", "A calculation may also rest on runs that weren't added for it."]}}